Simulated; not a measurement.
{"formula": "TaCuGaAl", "space_group": "Pmmm", "property": "orbital make-up of the electronic states", "method": {"name": "r²SCAN, with Löwdin's projections of the states", "program": "our DFT code", "known_error": "In our tests on 61 crystals, our DFT code and VASP agreed within 0.05 eV on a centre and 1 point on a share nine times in ten, but another choice of orbitals often changes a share by 10 to 60% of itself, and typically moves a centre by 0.1 eV, or by 0.3 for an early metal's d and 0.7 for a metal's p."}, "notes": ["Our DFT code projects the states on free atoms' orbitals, made orthogonal by Löwdin's method, and our own script averages over energy, so counts and shares are approximate.", "A shell's centre is the mean energy of the middle 80% of its filled states, over all its element's atoms, and its marks are the means around their 10% and 90% points. Its count includes its share of the bonds, so a formally empty shell has one too.", "Energies are from the Fermi level, and states are counted down to −12 eV, or −17 for Ta 5d, Ga 4s, Ga 4p and Al 3p. A shell may have gaps between its marks, so its centre is a mean and needn't be a level. Weight in a distant band can pull a mark far out, and the centre too.", "Densities of states are of both spins, and are converged to about 5%, except beside narrow peaks and in dips. Those at the Fermi level are averaged over about 0.1 eV, so beside a steep edge they take in its tail.", "The rest of the states lies in shells that aren't named, such as most elements' outer s, or in no orbital, as between the atoms. Most metals' empty p shells aren't projected on, so their neighbours' counts and shares take in part of that weight.", "These states are calculated without spin–orbit coupling, which would split Ta 5d."], "values": {"filled_shells": {"Ta 5d": {"electrons_per_atom": 4.5, "centre_eV": -2.72, "lower_mark_eV": -6.2, "upper_mark_eV": -0.6}, "Cu 3d": {"electrons_per_atom": 9.7, "centre_eV": -3.6, "lower_mark_eV": -4.6, "upper_mark_eV": -2.3}, "Ga 4s": {"electrons_per_atom": 1.0, "centre_eV": -7.7, "lower_mark_eV": -10.3, "upper_mark_eV": -3.4}, "Ga 4p": {"electrons_per_atom": 2.4, "centre_eV": -4.21, "lower_mark_eV": -8.0, "upper_mark_eV": -1.5}, "Al 3p": {"electrons_per_atom": 2.2, "centre_eV": -4.36, "lower_mark_eV": -8.9, "upper_mark_eV": -1.4}}, "states_at_the_fermi_level_per_eV_per_atom": 0.23, "mean_states_per_eV_per_atom_in_ranges_from_the_fermi_level": {"−1.5 to 0 eV": 0.37, "−0.3 to 0 eV": 0.25, "0 to 0.3 eV": 0.18, "0 to 1.5 eV": 0.38}, "shares_at_the_fermi_level_percent": {"Ta 5d": 62, "Ga 4p": 11, "Al 3p": 9, "Cu 3d": 8, "Ga 4s": 1, "the rest": 9}, "states_at_the_fermi_level_per_eV_per_atom_of_its_element": {"Ta 5d": 0.56, "Cu 3d": 0.069, "Ga 4s": 0.007, "Ga 4p": 0.1, "Al 3p": 0.081}}, "structure": {"cell": {"a": 3.79, "b": 3.887, "c": 3.958}, "sites": [["Ta", "1a", 0, 0, 0], ["Cu", "1g", 0, 0.5, 0.5], ["Ga", "1f", 0.5, 0.5, 0], ["Al", "1d", 0.5, 0, 0.5]], "relaxed_in": "r²SCAN", "starting_structure": "a calculated one from the Alexandria database"}, "ground_state": {"method": "r²SCAN", "program": "our DFT code", "energy_above_hull_meV_per_atom": 62, "magnetic_order": "none"}, "notes_on_the_results": {"notes": ["Within 1.5 eV of the Fermi level the density of states, per eV and atom and averaged over about 0.1 eV, is highest (0.64) at +1.45 eV. Within 1.5 eV of the Fermi level it is lowest (0.16) at +0.20 eV."]}, "run_times": {"this_property": ["Our DFT code, r²SCAN single point with density of states (4 atoms, 9×9×9 k-mesh, 17×17×17 k-mesh for the density of states): 21 s on 4 vCPUs (AMD EPYC)."]}}